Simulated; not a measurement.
{"formula": "MgZrPtZn", "space_group": "F-43m", "property": "optical response and colour of a metal", "method": {"name": "r²SCAN", "program": "dft", "known_error": "In our tests on 21 metals, its reflectance near 633 nm missed the measured one by 4 percentage points in the median, but by 19 to 28 in copper, TiN and AuAl₂, and in an earlier test by 38 in VN."}, "notes": ["The spectrum is that of independent particles, without local fields or spin–orbit coupling. The free electrons' damping isn't calculated, but taken as 0.1 eV. The transitions between bands are smeared by 0.1 eV, and their lifetimes, which would smooth peaks and dips, are left out.", "A reflectance is a flat surface's at normal incidence, and the colour is that of its mirror reflection in daylight. They and ε are means over polarisations. The film is free-standing and has that mean ε, and the sunlight is AM1.5G. The sphere is far smaller than the wavelength, and a value for a range is a mean over photon energy.", "The lowest plasmon is taken as the first energy at which ε₁ rises through zero with an ε₂ under 2, or under 5 if that zero is sharp. The strongest peak of energy loss can lie far higher. Over 8 eV ε₁ often grazes zero, so the plasmon can be many eV wide, and another zero could have counted. Its energy hasn't been tested against measurement."], "structure": {"cell": {"a": 6.502}, "sites": [["Mg", "4a", 0, 0, 0], ["Zr", "4b", 0.5, 0.5, 0.5], ["Pt", "4c", 0.25, 0.25, 0.25], ["Zn", "4d", 0.75, 0.75, 0.75]], "relaxed_in": "r²SCAN", "starting_structure": "a calculated one from the Open Quantum Materials Database"}, "values": {"unscreened_plasma_energy_of_free_electrons_eV": 3.17, "lowest_plasmon_eV": 13.75, "interband_onset_eV": null, "reflectance_percent": {"450 nm": 43, "550 nm": 51, "633 nm": 49, "650 nm": 50}, "permittivity_at_633_nm": {"ε1": 1.5, "ε2": 16}, "interband_ε2": {"0.5 eV": 30, "0.75 eV": 29, "1 eV": 29, "1.25 eV": 41, "1.5 eV": 32, "2 eV": 16, "3 eV": 11, "5 eV": 10}, "colour_CIELAB": {"L*": 76, "a*": -5, "b*": 7, "C*": 8}, "sunlight_absorbed_by_an_opaque_piece_percent": 46, "daylight_through_a_10_nm_film_percent": 26, "absorption_of_a_small_sphere_in_water_um2_per_um3": {"400 to 700 nm": 17, "700 to 1350 nm": 4.3}, "mean_interband_ε2_from_800_to_2500_nm": 33}, "ground_state": {"method": "r²SCAN", "program": "dft", "energy_above_hull_meV_per_atom": 7, "magnetic_order": "none"}, "notes_on_the_results": {"notes": ["The mean ε₁ first rises through zero at 0.41 eV, but with an ε₂ of 34 that is too damped to count as a plasmon. The lowest zero that is sharp, or has little loss, is the plasmon at 13.75 eV.", "Up to 8 eV, the mean ε₂ of the transitions between bands has local peaks of 45 at 1.3 eV and 14 at 3.6 eV. It is already over 1 at 0.3 eV, the lowest energy that is looked at, so no onset is given. A clear window, in which it stays under 1 just above the plasmon, is looked for only where the plasmon lies under 5 eV.", "The absorption of a small sphere of it in water has no strong, clear peak between 0.5 and 5 eV, but rises to 46 μm² per μm³ by 5 eV. The sphere's plasmon needs ε₁ near −3.5 and a small ε₂."]}, "run_times": {"this_property": ["r²SCAN single point with independent-particle optics (4 atoms, 1,024 k-points, 32 empty bands, k·p interpolation between the k-points): 91 s on 4 vCPUs (AMD EPYC)."]}}